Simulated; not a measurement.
{"material": "amorphous SiO₂/largely crystalline HfO₂ with an oxide layer of Mo", "family": "dipole layers between amorphous silica and largely crystalline hafnia", "design": {"dopant": "Mo", "codopant": null, "share": 50}, "added_cations_1e14_per_cm2": {"Mo": 7.26}, "method": "Learned potentials made this structure. NEP89 quenched the two films, and PET-MAD relaxed them, and then, with every mass set to 25 u, melted the middle of the stack at 5000 K, held it at 3200 K for 4.5 ps, cooled it to 1400 K in 9 ps and then to 100 K, and relaxed it. r²SCAN at 500 eV (PAW, Γ point, dipole correction) then relaxed it for up to 12 steps, towards 0.12 eV/Å. Atoms tagged 0 stayed where the potentials put them, and those tagged 2 moved as one body. The undoped stacks' and crystalline oxides' values were calculated beforehand in the DFT code, with the same PAW files. A threshold shift is the vacuum step of a blank, which is the same stack with a layer of HfO₂, less this stack's.", "check_against_measurements": "This method missed its check: for six elements, differences between mean shifts were 0.32 V off, where 0.25 was allowed and predicting no change gives 0.44. That supports a large change's direction, and not its size. The other quantities are unchecked. No measured shift was compared for Mo.", "limits": "There is no silicon channel, gate metal or fixed charge, and the layer was put at the interface by hand. The potentials have no explicit long-range electrostatics. PET-MAD's energies favour large dipoles more than r²SCAN's do, so it probably exaggerates differences between layers. The slab's free faces can set its gap. The melt's height is fixed by an assumed volume for each oxide, which the added thickness mostly repeats.", "note": "This is one small glass. Its step scatters from glass to glass by 0.6 to 1.2 V, depending on the layer, so only the mean of many is a prediction. A state's shares are as the DFT code divides it among the atoms, and another division would give other shares.", "zero_of_the_shifts": "The blank only adds HfO₂ to HfO₂, which should shift nothing, yet its vacuum step lies 0.26 ± 0.05 V from that of the stack with no layer, for an unknown cause. So the zero of these shifts is unsure by about that much, and those from the blank were mostly more negative than the measured ones. This layer's mean shift is negative from the blank and positive from the stack with no layer, so the calculation doesn't show which way it moves a threshold.", "threshold_shift_of_all_cells_V": {"mean": -0.252, "standard_error": 0.083, "cells": 124, "mean_from_the_stack_with_no_layer": 0.008}, "r2SCAN": {"vacuum_step_hafnia_less_silica_eV": -2.027, "slab_gap_eV": 2.108, "highest_filled_state_shares": {"O": 0.95, "Si": 0.01, "Hf": 0.01, "Mo": 0.03}, "lowest_empty_state_shares": {"O": 0.36, "Si": 0.0, "Hf": 0.05, "Mo": 0.59}, "threshold_shift_V": 0.331, "largest_force_left_eV_per_angstrom": 0.089, "dopants": {"Mo": {"effective_coordination_number": 4.09, "oxygen_bond_angstrom": 1.794, "share_of_its_oxygens_on_Si": 0.24, "share_of_its_oxygens_on_Hf": 0.44}}, "Si_O_Si_bridges": 43, "oxygens_on_one_Si": 10, "O_O_bonds": 0}, "structure_from_the_learned_potentials": {"cell_angstrom": [10.5, 10.5, 31.0], "elements": "O O O O O Si Si O O O O O O O Si O O Si O O O Si Si Si Si O O Si O O O Si O Si O O O O O O O Si O O O Si O Si O O Si Si O O Si O Si O O Si Si O O O Si O Si O O Si O Si O O O O Hf Hf O Hf Hf O O O O O O O O Hf O O Hf Hf O Hf O Hf Hf O O O Hf O Hf Hf O Hf O Hf O O O O Hf O Hf Hf O Hf O Hf O Hf O O O O O O O O O O O O O O O Hf Hf Hf O O O O Mo O Mo O O O O Mo O O O O O Mo O O Mo O O Mo O Mo O O Mo O O O O O", "tags": "00010000110000011110000101110100111110010010011010111110110100111001111021121221221111122221212221111121122211212212122211121112221211222121211211111111111111111111111111111111", "positions_angstrom": [[8.595, 2.858, 5.285], [7.49, 2.323, 7.596], [4.572, 2.184, 7.88], [9.99, 6.938, 13.466], [8.938, 7.068, 8.537], [7.246, 3.088, 6.186], [4.482, 1.883, 6.291], [7.182, 4.684, 6.469], [4.681, 2.498, 14.9], [4.759, 0.118, 9.622], [0.291, 10.341, 7.95], [3.583, 8.041, 5.833], [9.866, 8.601, 6.244], [5.073, 6.066, 6.398], [10.054, 2.414, 5.888], [7.196, 3.978, 11.706], [8.737, 2.899, 15.515], [4.482, 1.728, 9.442], [5.532, 2.746, 10.145], [5.875, 2.416, 5.606], [7.478, 7.368, 6.435], [3.532, 6.531, 6.437], [8.811, 2.454, 8.518], [0.678, 7.233, 12.358], [6.568, 6.095, 6.972], [8.642, 3.615, 9.571], [2.491, 9.363, 10.44], [2.521, 1.769, 11.736], [2.935, 6.519, 7.958], [2.784, 4.874, 10.327], [10.207, 0.818, 5.55], [3.209, 9.513, 6.421], [2.131, 3.226, 12.34], [6.07, 8.118, 12.538], [10.237, 9.677, 10.32], [3.046, 1.955, 10.188], [8.916, 1.114, 9.399], [2.65, 5.409, 5.624], [6.499, 6.269, 8.593], [4.807, 3.614, 12.526], [4.184, 0.282, 6.046], [2.167, 3.931, 6.165], [0.73, 5.826, 8.929], [8.343, 9.506, 8.062], [10.048, 2.59, 7.498], [5.787, 6.822, 9.957], [3.694, 1.236, 12.704], [9.527, 10.202, 8.96], [5.3, 5.439, 10.654], [0.786, 3.398, 5.461], [1.692, 4.518, 11.52], [1.118, 9.746, 11.212], [0.248, 7.367, 10.801], [4.621, 7.906, 9.625], [9.995, 6.53, 9.652], [2.064, 4.099, 7.799], [3.789, 9.296, 9.491], [1.12, 8.78, 12.548], [1.741, 9.798, 5.826], [5.654, 3.962, 11.207], [8.673, 8.107, 7.268], [3.147, 9.31, 8.023], [8.889, 5.924, 10.773], [1.558, 5.866, 12.396], [7.068, 0.311, 13.865], [3.262, 2.797, 5.76], [2.335, 5.307, 8.87], [6.653, 7.643, 11.085], [6.251, 1.434, 13.024], [4.845, 2.197, 13.345], [6.916, 9.368, 13.13], [0.245, 10.005, 6.36], [3.977, 2.694, 25.648], [4.925, 2.704, 21.93], [7.461, 4.269, 20.318], [1.535, 2.693, 25.709], [9.269, 0.908, 21.574], [2.685, 4.442, 25.283], [9.185, 7.942, 23.694], [1.168, 9.458, 20.142], [0.096, 6.192, 24.184], [9.226, 9.697, 25.644], [7.909, 6.168, 21.863], [2.432, 7.802, 19.946], [5.172, 6.307, 21.937], [7.388, 10.059, 18.8], [10.142, 0.424, 19.798], [9.225, 2.696, 25.647], [6.784, 2.694, 25.701], [2.684, 0.942, 25.282], [6.464, 0.945, 23.883], [8.675, 5.589, 17.798], [7.931, 4.444, 25.276], [3.772, 4.567, 21.548], [1.535, 9.69, 25.707], [0.098, 2.694, 24.178], [9.187, 0.95, 23.691], [5.586, 1.856, 16.52], [4.028, 0.818, 21.581], [7.825, 9.761, 21.571], [9.47, 4.009, 12.977], [2.946, 1.588, 20.139], [2.684, 7.941, 25.284], [5.55, 0.699, 20.186], [1.279, 6.109, 20.378], [5.346, 6.194, 24.174], [6.46, 4.445, 23.884], [7.931, 7.943, 25.276], [1.967, 2.399, 17.441], [6.098, 2.744, 19.745], [3.937, 0.945, 23.697], [10.396, 7.866, 20.076], [6.784, 6.195, 25.7], [3.977, 9.697, 25.654], [9.052, 7.887, 21.556], [3.936, 7.948, 23.697], [3.749, 7.992, 21.522], [7.934, 0.945, 25.274], [1.213, 0.943, 23.893], [0.1, 9.692, 24.178], [10.415, 6.154, 22.044], [9.083, 4.49, 21.559], [4.111, 0.568, 16.997], [5.347, 2.694, 24.175], [7.09, 2.162, 18.013], [1.14, 5.714, 18.237], [10.092, 2.712, 22.048], [1.211, 4.445, 23.897], [1.537, 6.192, 25.715], [3.98, 6.194, 25.651], [10.395, 9.644, 22.033], [6.785, 9.695, 25.702], [1.997, 10.287, 18.524], [5.169, 9.605, 22.066], [9.182, 4.45, 23.692], [3.933, 4.448, 23.694], [9.226, 6.193, 25.656], [7.967, 1.798, 20.399], [1.212, 7.938, 23.895], [8.84, 1.259, 18.422], [5.346, 9.695, 24.178], [6.473, 6.057, 20.362], [4.634, 2.536, 18.336], [6.462, 7.945, 23.885], [10.416, 5.131, 15.912], [4.891, 6.41, 15.857], [6.359, 5.8, 16.566], [8.689, 0.583, 13.747], [9.566, 1.449, 15.159], [6.684, 0.524, 15.433], [6.219, 6.291, 18.241], [4.45, 8.491, 12.588], [9.932, 2.963, 18.113], [9.632, 6.571, 15.237], [2.672, 6.318, 21.935], [7.814, 6.456, 15.506], [4.327, 9.05, 15.325], [5.938, 6.935, 13.645], [5.175, 8.286, 19.935], [2.986, 1.322, 18.227], [9.523, 0.468, 16.733], [2.186, 4.326, 20.52], [6.529, 9.5, 20.215], [7.572, 7.829, 20.113], [0.318, 4.058, 10.788], [4.184, 7.698, 14.337], [1.251, 0.78, 11.716], [10.167, 4.748, 17.96], [5.035, 4.582, 20.002], [10.08, 4.878, 19.901], [8.987, 4.219, 11.364], [6.22, 4.092, 16.468], [2.627, 9.767, 21.567], [2.575, 7.12, 14.407], [0.661, 1.784, 14.723], [10.175, 7.874, 16.121]]}, "structure_after_r2SCAN": {"cell_angstrom": [10.5, 10.5, 31.0], "elements": "O O O O O Si Si O O O O O O O Si O O Si O O O Si Si Si Si O O Si O O O Si O Si O O O O O O O Si O O O Si O Si O O Si Si O O Si O Si O O Si Si O O O Si O Si O O Si O Si O O O O Hf Hf O Hf Hf O O O O O O O O Hf O O Hf Hf O Hf O Hf Hf O O O Hf O Hf Hf O Hf O Hf O O O O Hf O Hf Hf O Hf O Hf O Hf O O O O O O O O O O O O O O O Hf Hf Hf O O O O Mo O Mo O O O O Mo O O O O O Mo O O Mo O O Mo O Mo O O Mo O O O O O", "tags": "00010000110000011110000101110100111110010010011010111110110100111001111021121221221111122221212221111121122211212212122211121112221211222121211211111111111111111111111111111111", "positions_angstrom": [[8.595, 2.858, 5.285], [7.49, 2.323, 7.596], [4.572, 2.184, 7.88], [10.253, 6.89, 13.6], [8.938, 7.068, 8.537], [7.246, 3.088, 6.186], [4.482, 1.883, 6.291], [7.182, 4.684, 6.469], [5.083, 2.326, 14.913], [4.815, 0.092, 9.585], [0.291, 10.341, 7.95], [3.583, 8.041, 5.833], [9.866, 8.601, 6.244], [5.073, 6.066, 6.398], [10.054, 2.414, 5.888], [7.313, 3.862, 11.75], [8.972, 2.792, 15.478], [4.552, 1.709, 9.436], [5.634, 2.713, 10.118], [5.875, 2.416, 5.606], [7.478, 7.368, 6.435], [3.532, 6.531, 6.437], [8.811, 2.454, 8.518], [0.764, 7.257, 12.348], [6.568, 6.095, 6.972], [8.745, 3.603, 9.595], [2.547, 9.369, 10.453], [2.628, 1.786, 11.793], [2.935, 6.519, 7.958], [2.866, 4.853, 10.292], [10.207, 0.818, 5.55], [3.209, 9.513, 6.421], [2.265, 3.266, 12.364], [6.359, 8.061, 12.542], [10.293, 9.725, 10.323], [3.156, 1.949, 10.247], [8.899, 1.105, 9.392], [2.65, 5.409, 5.624], [6.499, 6.269, 8.593], [4.957, 3.505, 12.544], [4.184, 0.282, 6.046], [2.167, 3.931, 6.165], [0.747, 5.848, 9.0], [8.343, 9.506, 8.062], [10.048, 2.59, 7.498], [5.818, 6.792, 9.976], [3.766, 1.213, 12.786], [9.527, 10.202, 8.96], [5.418, 5.392, 10.717], [0.786, 3.398, 5.461], [1.81, 4.54, 11.523], [1.176, 9.792, 11.21], [0.152, 7.386, 10.864], [4.627, 7.871, 9.676], [9.974, 6.536, 9.675], [2.064, 4.099, 7.799], [3.826, 9.28, 9.48], [1.188, 8.804, 12.536], [1.741, 9.798, 5.826], [5.78, 3.894, 11.218], [8.673, 8.107, 7.268], [3.147, 9.31, 8.023], [8.866, 5.885, 10.754], [1.722, 5.948, 12.311], [7.393, 0.261, 13.655], [3.262, 2.797, 5.76], [2.335, 5.307, 8.87], [6.754, 7.624, 11.025], [6.374, 1.254, 12.881], [5.035, 2.075, 13.338], [7.309, 9.284, 13.008], [0.245, 10.005, 6.36], [4.669, 2.295, 25.58], [5.606, 2.309, 21.854], [8.149, 3.877, 20.251], [2.227, 2.294, 25.64], [9.951, 0.519, 21.477], [3.377, 4.044, 25.214], [9.877, 7.543, 23.626], [1.849, 9.073, 20.086], [0.788, 5.793, 24.116], [9.918, 9.298, 25.576], [8.614, 5.764, 21.8], [3.113, 7.421, 19.881], [5.873, 5.916, 21.879], [8.029, 9.652, 18.721], [10.768, 0.015, 19.689], [9.917, 2.298, 25.578], [7.476, 2.296, 25.633], [3.376, 0.543, 25.214], [7.156, 0.546, 23.815], [9.395, 5.306, 17.73], [8.623, 4.045, 25.207], [4.461, 4.176, 21.477], [2.227, 9.292, 25.639], [0.79, 2.295, 24.11], [9.879, 0.552, 23.622], [6.094, 1.641, 16.461], [4.697, 0.416, 21.52], [8.515, 9.373, 21.516], [9.55, 4.265, 13.052], [3.55, 1.161, 20.136], [3.376, 7.542, 25.216], [6.214, 0.308, 20.131], [1.973, 5.708, 20.28], [6.038, 5.796, 24.106], [7.152, 4.046, 23.816], [8.623, 7.544, 25.208], [2.496, 2.108, 17.522], [6.759, 2.356, 19.697], [4.629, 0.546, 23.628], [11.077, 7.482, 20.009], [7.476, 5.796, 25.631], [4.669, 9.298, 25.585], [9.742, 7.493, 21.488], [4.628, 7.55, 23.629], [4.437, 7.598, 21.45], [8.626, 0.546, 25.205], [1.905, 0.544, 23.824], [0.792, 9.293, 24.109], [11.115, 5.747, 21.968], [9.787, 4.093, 21.477], [4.624, 0.347, 16.876], [6.039, 2.295, 24.107], [7.667, 1.756, 17.959], [1.832, 5.318, 18.148], [10.782, 2.313, 21.976], [1.903, 4.046, 23.828], [2.229, 5.793, 25.646], [4.672, 5.796, 25.582], [11.093, 9.26, 21.958], [7.477, 9.296, 25.634], [2.627, 9.916, 18.453], [5.867, 9.208, 22.005], [9.874, 4.051, 23.623], [4.625, 4.049, 23.626], [9.918, 5.795, 25.587], [8.612, 1.405, 20.351], [1.904, 7.54, 23.827], [9.438, 0.865, 18.314], [6.038, 9.296, 24.11], [7.175, 5.665, 20.304], [5.202, 2.156, 18.382], [7.154, 7.546, 23.817], [11.043, 4.813, 15.802], [5.29, 6.089, 15.853], [6.766, 5.492, 16.539], [8.966, 0.714, 13.438], [9.805, 1.384, 14.992], [7.168, 0.41, 15.261], [6.836, 6.035, 18.201], [4.764, 8.453, 12.76], [10.447, 2.624, 17.999], [10.058, 6.206, 15.292], [3.364, 5.92, 21.848], [8.214, 6.021, 15.484], [4.635, 8.684, 15.583], [6.342, 6.859, 13.632], [5.853, 7.927, 19.873], [3.556, 0.992, 18.202], [9.902, 0.274, 16.493], [2.869, 3.923, 20.457], [7.206, 9.122, 20.168], [8.249, 7.44, 20.078], [0.403, 4.062, 10.858], [4.564, 7.477, 14.42], [1.339, 0.814, 11.74], [10.838, 4.385, 17.854], [5.719, 4.218, 19.934], [10.762, 4.49, 19.808], [9.08, 4.226, 11.407], [6.617, 3.779, 16.588], [3.318, 9.351, 21.521], [3.005, 6.798, 14.435], [0.875, 1.837, 14.593], [10.532, 7.474, 16.26]]}, "run_times": ["melt and quench of 2 cells with the learned potential PET-MAD, 64 runs (176 atoms): 2,245 to 7,920 s each on 4 vCPUs (AMD EPYC, Intel Xeon).", "r²SCAN relaxation, 128 runs (176 atoms): 134 to 1,519 s each on 16 vCPUs (AMD EPYC, Intel Xeon).", "HSE06 single point, 4 runs (176 atoms): 613 to 1,022 s each on 16 vCPUs (AMD EPYC, Intel Xeon)."]}